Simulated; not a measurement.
{"material": "Mo(110) on TaC(001) (rock salt structure)", "family": "metal films on conducting carbides and nitrides", "design": {"metal": "Mo(110)", "substrate": "TaC(001)"}, "interface": "Mo(110) on TaC(001) (rock salt structure)", "metal_structure": "bcc", "model": "A clean film on a clean face, at 0 K. It is strained to a common cell with at least six of its atoms to a layer, and never to a smaller one or a multiple of that, even where the two lattices match, so it usually meets the face at many different sites. The work of adhesion is the work to part them, or twice the metal's surface energy if that is less. The contact angle follows from it by the Young–Dupré equation.", "method": "r²SCAN+rVV10 with PAW at 450 eV, in the DFT code. The learned potential PET-MAD searched for the face's reconstruction and the film's placing, and DFT relaxed the lowest that it found, with the ceramic's lower half held and the film's outer layers rigid. There is no dipole correction. Each material's crystal and surface energy, and an insulator's band edges, were calculated once beforehand, and aren't among this design's timed runs.", "check_against_measurements": {"summary": "The work of adhesion was compared with published wetting, mostly read at second hand (Samsonov 1980, Xiao 1996, Nicholas 1998, Frage 2002, and others). Nearly all is of liquid drops, whose works were divided by 0.78, the median ratio of the liquids' measured tensions to the calculated surface energies. Only six pairs on these crystals were scored, too few for a verdict. Changes between Ag, Cu, Co and Ni on TiN were 0.89 J/m² off, against 1.68 for predicting none. The one change of substrate was 2.7 J/m² off, against a single doubtful angle for Co on ZrN, so the least change is supported only for a change of metal. On TiN and TiC, Ag, Cu, Co and Sn came out 0.5 to 1.2 J/m² too high. Pairs that reacted in the laboratory or were disputed were left out, though some are allowed here, such as Co on TiC. The angle was not scored, and the height is unchecked. Those six are all on the rock salt structure. Two that were found later, Cu on Mo₂C and Ag on Ti₂SnC, were missed by 0.1 and 0.2 J/m². The second was calculated to wet fully, so its value is just twice silver's surface energy. The other structures are unchecked, as are films of Sb, Bi and compounds.", "properties": {"work of adhesion": {"bar": "missed, with an error in a change of 1.30 J/m² where at most 0.45 was allowed, on 4 independent changes where 8 were needed", "least_change_taken_as_resolved": "1.5 J/m²"}}}, "work_of_adhesion_J_per_m2": 3.8, "work_to_part_J_per_m2": 3.8, "work_to_part_before_sides_relax_J_per_m2": 4.95, "work_to_part_by_PET_MAD_J_per_m2": 3.03, "given_back_as_sides_relax_J_per_m2": {"film": 0.53, "ceramic": 0.61}, "contact_angle_degrees": 83, "metal_surface_energy_J_per_m2": 3.37, "ceramic_surface_energy_mean_of_both_faces_J_per_m2": 2.14, "first_layer_above_highest_ceramic_atom_angstrom": 1.64, "first_layer_to_nearest_ceramic_atom": {"Mo–C": {"least_angstrom": 2.17, "mean_angstrom": 2.32, "film_atoms": 7, "film_atoms_near_the_least": 7, "near_means_within_angstrom": 0.35}, "Mo–Ta": {"least_angstrom": 2.64, "mean_angstrom": 2.78, "film_atoms": 7, "film_atoms_near_the_least": 7, "near_means_within_angstrom": 0.35}}, "in_the_top_angstrom_of_a_cell_of_the_bare_face": "1 C and 1 Ta", "area_angstrom2": 49.6, "film_principal_strains": [0.0121, 0.002], "angle_as_laid_between_film_shortest_in_plane_bond_and_face_shortest_repeat_degrees": 9.5, "k_mesh": [6, 3, 1], "structure_relaxed_by_PET_MAD": {"cell_angstrom": [[3.15, 3.15, 0.0], [-6.299, 9.449, 0.0], [0.0, 0.0, 26.691]], "elements": ["C", "C", "C", "C", "C", "Ta", "Ta", "Ta", "Ta", "Ta", "C", "C", "C", "C", "C", "Ta", "Ta", "Ta", "Ta", "Ta", "C", "C", "C", "C", "C", "Ta", "Ta", "Ta", "Ta", "Ta", "C", "C", "C", "C", "C", "Ta", "Ta", "Ta", "Ta", "Ta", "Mo", "Mo", "Mo", "Mo", "Mo", "Mo", "Mo", "Mo", "Mo", "Mo", "Mo", "Mo", "Mo", "Mo", "Mo", "Mo", "Mo", "Mo", "Mo", "Mo", "Mo", "Mo", "Mo", "Mo", "Mo", "Mo", "Mo", "Mo"], "positions_angstrom": [[-1.576, 7.873, 5.5], [-4.726, 7.873, 5.5], [1.574, 1.574, 5.5], [1.574, 4.724, 5.5], [-1.576, 4.724, 5.5], [-3.15, 6.298, 5.703], [-3.15, 9.448, 5.703], [3.149, 3.149, 5.703], [-0.001, 3.149, 5.703], [-0.001, 6.298, 5.703], [-3.15, 6.299, 7.799], [-3.15, 9.449, 7.799], [0.0, 0.0, 7.799], [-0.0, 3.15, 7.799], [-0.0, 6.299, 7.799], [-1.575, 7.874, 7.799], [-4.724, 7.874, 7.799], [1.575, 1.575, 7.799], [1.575, 4.724, 7.799], [-1.575, 4.724, 7.799], [-1.552, 7.905, 10.0], [-4.744, 7.86, 10.013], [1.546, 1.547, 10.036], [1.56, 4.705, 10.015], [-1.544, 4.748, 10.001], [-3.122, 6.331, 9.985], [-3.181, 9.446, 10.046], [-0.034, -0.033, 10.038], [-0.006, 3.119, 10.044], [0.033, 6.326, 9.985], [-3.06, 6.364, 12.208], [-3.173, 9.408, 12.446], [3.086, 3.088, 12.725], [-0.044, 3.127, 12.455], [0.062, 6.392, 12.209], [-1.494, 7.918, 12.161], [-4.71, 7.778, 12.158], [1.491, 1.493, 12.19], [1.475, 4.74, 12.16], [-1.534, 4.806, 12.162], [2.636, 4.741, 14.556], [-0.238, 4.159, 14.564], [0.063, 6.728, 14.364], [-2.736, 6.377, 14.362], [-2.156, 9.224, 14.561], [-4.723, 8.949, 14.556], [2.155, 2.174, 14.714], [0.485, 0.502, 16.809], [0.902, 3.193, 16.767], [1.304, 5.836, 16.723], [-1.435, 5.346, 16.68], [-0.972, 8.032, 16.679], [-3.632, 7.62, 16.722], [-3.125, 10.368, 16.764], [2.452, 4.718, 18.968], [-0.247, 4.268, 18.968], [0.203, 6.968, 18.968], [-2.497, 6.518, 18.968], [-2.047, 9.218, 18.968], [-4.747, 8.768, 18.968], [2.002, 2.018, 18.968], [0.428, 0.444, 21.191], [0.878, 3.143, 21.191], [1.328, 5.843, 21.191], [-1.372, 5.393, 21.191], [-0.922, 8.093, 21.191], [-3.622, 7.643, 21.191], [-3.172, 10.342, 21.191]]}, "structure_relaxed_by_DFT": {"cell_angstrom": [[3.15, 3.15, 0.0], [-6.299, 9.449, 0.0], [0.0, 0.0, 26.691]], "elements": ["C", "C", "C", "C", "C", "Ta", "Ta", "Ta", "Ta", "Ta", "C", "C", "C", "C", "C", "Ta", "Ta", "Ta", "Ta", "Ta", "C", "C", "C", "C", "C", "Ta", "Ta", "Ta", "Ta", "Ta", "C", "C", "C", "C", "C", "Ta", "Ta", "Ta", "Ta", "Ta", "Mo", "Mo", "Mo", "Mo", "Mo", "Mo", "Mo", "Mo", "Mo", "Mo", "Mo", "Mo", "Mo", "Mo", "Mo", "Mo", "Mo", "Mo", "Mo", "Mo", "Mo", "Mo", "Mo", "Mo", "Mo", "Mo", "Mo", "Mo"], "positions_angstrom": [[-1.576, 7.873, 5.5], [-4.726, 7.873, 5.5], [1.574, 1.574, 5.5], [1.574, 4.724, 5.5], [-1.576, 4.724, 5.5], [-3.15, 6.298, 5.703], [-3.15, 9.448, 5.703], [3.149, 3.149, 5.703], [-0.001, 3.149, 5.703], [-0.001, 6.298, 5.703], [-3.15, 6.299, 7.799], [-3.15, 9.449, 7.799], [0.0, 0.0, 7.799], [0.0, 3.15, 7.799], [0.0, 6.299, 7.799], [-1.575, 7.874, 7.799], [-4.724, 7.874, 7.799], [1.575, 1.575, 7.799], [1.575, 4.724, 7.799], [-1.575, 4.724, 7.799], [-1.566, 7.89, 10.01], [-4.732, 7.876, 10.042], [1.566, 1.566, 10.098], [1.575, 4.716, 10.042], [-1.56, 4.733, 10.01], [-3.137, 6.316, 9.986], [-3.157, 9.46, 10.027], [-0.015, -0.014, 9.961], [0.009, 3.141, 10.027], [0.015, 6.311, 9.987], [-3.098, 6.327, 12.204], [-3.102, 9.424, 12.266], [3.018, 3.02, 12.942], [-0.028, 3.195, 12.27], [0.027, 6.351, 12.203], [-1.522, 7.884, 12.173], [-4.663, 7.811, 12.217], [1.449, 1.448, 12.306], [1.509, 4.784, 12.216], [-1.566, 4.777, 12.173], [2.382, 4.425, 14.73], [-0.372, 3.841, 14.49], [-0.035, 6.549, 14.368], [-2.903, 6.267, 14.367], [-2.468, 9.08, 14.485], [-5.032, 8.683, 14.732], [1.878, 1.883, 14.876], [0.248, 0.253, 16.92], [0.65, 2.954, 16.864], [1.081, 5.621, 16.78], [-1.622, 5.134, 16.685], [-1.17, 7.832, 16.684], [-3.833, 7.385, 16.78], [-3.351, 10.103, 16.864], [2.231, 4.487, 19.01], [-0.468, 4.037, 19.01], [-0.018, 6.736, 19.01], [-2.718, 6.286, 19.01], [-2.268, 8.986, 19.01], [-4.968, 8.536, 19.01], [1.782, 1.787, 19.01], [0.207, 0.212, 21.233], [0.657, 2.912, 21.233], [1.106, 5.612, 21.233], [-1.593, 5.162, 21.233], [-1.143, 7.861, 21.233], [-3.843, 7.411, 21.233], [-3.393, 10.111, 21.233]]}, "notes_on_the_results": {"warnings": ["The ceramic's top, from which the height is taken, is at its highest C, and 0.64 Å above the bare face's. Of the atoms in its outer 1 Å, 1 of 5 C has risen by 0.64 Å and 3 of 5 Ta have risen by 0.11 to 0.20 Å. The rest have kept their heights within 0.1 Å."]}, "run_times": ["search of a film's placings with PET-MAD (68 atoms): 43 s on 16 vCPUs (AMD EPYC).", "r²SCAN+rVV10 relaxation of a slab, 5 runs (28 to 68 atoms): 25 to 310 s each on 16 vCPUs (AMD EPYC)."]}